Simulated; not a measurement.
{"formula": "Ag2BiSbSe4", "space_group": "Imma", "property": "refractive index and optical absorption", "method": {"name": "r²SCAN by independent particles, moved to HSE06's gap, without excitons, local fields, phonons or spin–orbit coupling", "program": "dft", "known_error": "In our tests on 54 crystals with direct gaps over 1.2 eV, it missed the refractive index measured below the gap by 3% on average, while Abbe numbers were about a quarter too high, and absorption near the edge was often only half the measured."}, "notes": ["If p, d or f levels of Bi and Sb form a band edge, spin–orbit coupling mixes them, which can brighten a weak or forbidden transition, though not one that parity forbids.", "The onsets share the error of HSE06's gap. In our tests on 80 compounds of Cu or Ag, HSE06 missed the measured gap by 0.35 eV on average, and was usually too narrow.", "Coordinates of k are in the reciprocal axes of the conventional cell.", "The remaining notes are on the crystal's structure and ground state.", "r²SCAN puts Cu's and Ag's filled d levels too high, so such a compound's gap is typically 0.6 to 1.1 eV too narrow, and can close."], "caution": "Some of these results are doubtful; see the notes after them.", "values": {"refractive_index_at_long_wavelengths": 4.41, "electronic_permittivity": 19.5, "refractive_index_at_589_nm": 6.03, "refractive_index_at_589_nm_by_polarisation": {"along a": 5.89, "along b": 6.13, "along c": 6.08}, "birefringence_at_long_wavelengths": 0.08, "birefringence_at_589_nm": 0.246, "abbe_number": null, "onset_of_direct_absorption_at_1_per_μm_eV": 1.5, "onset_above_band_gap_eV": 0.84, "onset_of_direct_absorption_at_10_per_μm_eV": 1.57, "direct_absorption_at_589_nm_per_μm": 38, "efficiency_of_an_ideal_solar_cell_0.5_μm_thick_by_direct_absorption_percent": 9.8}, "structure": {"cell": {"a": 8.181, "b": 8.224, "c": 11.604}, "sites": [["Ag", "4a", 0, 0, 0], ["Ag", "4c", 0.25, 0.25, 0.25], ["Bi", "4b", 0, 0, 0.5], ["Sb", "4d", 0.25, 0.25, 0.75], ["Se", "8h", 0, 0.0015, 0.246], ["Se", "8i", 0.2419, 0.25, 0.0007]], "relaxed_in": "r²SCAN", "starting_structure": "a calculated one from the Alexandria database"}, "ground_state": {"method": "r²SCAN", "program": "dft", "energy_above_hull_meV_per_atom": 18, "magnetic_order": "none"}, "notes_on_the_results": {"notes": ["Every transition is moved up by 0.31 eV, which makes the least direct gap 1.49 eV, as in HSE06. The band gap in HSE06 is 0.66 eV, and without phonons nothing is absorbed between the two.", "The transition across r²SCAN's least direct gap, at a point near k = (0.24, 0.5, 0.5), is forbidden or nearly so: its Kane energy 2|p|²/m is under 0.01 eV. The first transition at that point whose mean Kane energy is 1 eV or more lies 0.33 eV higher. But absorption is strong just above that gap, so the transition across the least direct gap doesn't describe the edge.", "The polarisations' onsets lie close together: their spread, from where one reaches 1 per μm to where all do, is 0.05 eV.", "Up to 8 eV, the mean ε₂, smoothed by 0.1 eV, has peaks of 44 at 2.6 eV and 3.4 at 6.5 eV.", "Light of 589 nm lies above the direct gap, so the index there is the real part of a complex one, which we haven't tested and which can change fast with the wavelength. The mean index rises by 0.4715 from 656 to 486 nm, for an Abbe number of 10.6, which doesn't count, since the crystal absorbs at or near those wavelengths.", "Sunlight (AM1.5G) offers 61.1 mA/cm² above the band gap of 0.66 eV, of which a film 500 nm thick on a mirror, with no reflection at its front, absorbs 29.0 by direct transitions. With only the radiative loss of a perfect absorber with that gap, a film's efficiency would be 9.8%. With so indirect a gap a real film also absorbs with a phonon's help, as silicon does, and could be far more efficient.", "Spin–orbit coupling, which is left out, narrows the least direct gap by 0.14 eV, and may move the onsets by as much."]}, "run_times": {"this_property": ["HSE06 single point with band energies (16 atoms, 48 k-points, bands at 10 k-points): 57 s on 16 vCPUs (AMD EPYC).", "HSE06 single point (16 atoms, 48 k-points): 36 s on 16 vCPUs (AMD EPYC).", "r²SCAN single point with independent-particle optics (16 atoms, 108 k-points, 54-point k-mesh for the optics, 204 bands, k·p interpolation between the k-points): 1.8 min on 4 vCPUs (AMD EPYC).", "r²SCAN single point with independent-particle optics (16 atoms, 108 k-points, 1 k-point for the optics, 24 empty bands): 44 s on 4 vCPUs (AMD EPYC).", "Together these used 35 vCPU-minutes."]}}